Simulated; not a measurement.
{"formula": "ZnGaAsS", "space_group": "R3m", "property": "point defect", "of": {"defect": "O on As's site"}, "method": {"name": "r²SCAN supercell at one k-point, searched from several starting structures in PBEsol, corrected for its size, and set against HSE06's band edges", "program": "VASP 6.6.1, with our DFT code for the band edges and the permittivity, and pydefect 0.10.1 for the correction"}, "notes": ["Charges from +1 to −3 were calculated, in a supercell of 48 atoms whose images lie 10.4 Å apart. There, at one mean-value k-point, away from Γ, VASP relaxed 19 defect structures with PBEsol, and then, with r²SCAN, the best at each charge that the defect held. A relaxation stops, often at its first step in the second functional, once it is predicted to gain under 4 meV more in the first or 8 meV in the second, and that gain is counted. One that runs out of steps may have up to 50 meV left. The size correction (after Kumagai and Oba) uses a static permittivity of 10.7 to 11.1 by axis.", "O₂ is taken as no richer than at 1000 K and 1 bar, and all else is at 0 K.", "The remaining notes are on the crystal's structure and ground state.", "The gap in r²SCAN is typically 20 to 30% too narrow, by our tests."], "caution": "Some of these results are doubtful; see the notes after them.", "structure": {"cell": {"a": 3.922, "c": 19.163}, "sites": [["Zn", "3a", 0, 0, 0], ["Ga", "3a", 0, 0, 0.4974], ["As", "3a", 0, 0, 0.8732], ["S", "3a", 0, 0, 0.3748]], "relaxed_in": "r²SCAN", "starting_structure": "a calculated one, made by putting other elements into a structure from the Materials Project or the Crystallography Open Database and relaxing it with the learned potential PET-OMat"}, "values": {"host_band_gap_eV": 1.92, "stable_charges": [1, -1], "transition_levels": [{"charges": "+1/-1", "above_valence_band_eV": 1.36, "below_conduction_band_eV": 0.56}], "formation_energy_with_fermi_level_at_valence_band_top_eV": {"+1": 0.82, "0": 2.52, "-1": 3.53, "-2": 5.89, "-3": 7.57}, "formation_energy_with_fermi_level_in_mid_gap_eV": 1.77, "growth_for_these_energies": {"favours_the_defect": "most", "chemical_potentials_from_elements_at_0_K_eV": {"O": -3.36, "As": -0.73}, "in_equilibrium_with": ["the phases into which the crystal would decompose, in its place", "solid GaAs from the Materials Project", "solid GaO from our own calculations"]}, "capture_of_a_carrier": {"charge_before": -1, "captures": "hole", "zero_phonon_line_eV": 1.02, "relaxation_energy_eV": 0.76, "mean_phonon_energy_meV": 22, "huang_rhys_factor": 34.9, "classical_barrier_to_nonradiative_capture_eV": 0.02, "emission_peak_if_radiative_eV": null, "emission_width_at_300_K_eV": null}}, "ground_state": {"method": "r²SCAN", "program": "our DFT code", "energy_above_hull_meV_per_atom": 40, "magnetic_order": "none"}, "notes_on_the_results": {"notes": ["Aligned by the mean electrostatic potential, HSE06's valence-band top lies 0.21 eV below r²SCAN's, and its conduction-band bottom 0.22 eV above r²SCAN's, whose gap is 1.48 eV with the supercell's settings. Unless it is said below, a deep level stays put while those edges move, so its depth changes by that edge's shift.", "The level (+1/−1) takes more than one electron at once (negative U), and there the charge 0 lies 0.34 eV higher.", "At a charge of +1, it has 3 Ga at 2.00 Å, where As had 3 Ga at 2.41 Å and 1 Zn at 2.43 Å (of which 1 Zn is now 3.59 Å away), and lies 0.6 Å off the site. At a charge of −1, it has 2 Ga at 1.91 to 2.05 Å and 1 Zn at 1.96 Å, where As had 3 Ga at 2.41 Å and 1 Zn at 2.43 Å (of which 1 Ga is now 2.85 Å away), and lies 0.7 Å off the site, and one Ga atom has moved 0.9 Å towards the defect's site.", "At a charge of −3 it or the atoms near it can rearrange, but the best such structure that was found misses being stable by 0.20 eV where it comes nearest: it has 3 Ga at 1.88 to 2.04 Å, where As had 3 Ga at 2.41 Å and 1 Zn at 2.43 Å (of which 1 Zn is now 3.28 Å away), and lies 1.0 Å off the site, and 2 Ga atoms have moved 1.2 Å towards the defect's site.", "These energies put the crystal 40 meV per atom above its competing phases of other formulas, so it is taken as level with them, which narrows the chemical potentials' range or fixes them.", "At a charge of −1 the defect can capture a hole from the valence-band top, which frees 1.02 eV. The atoms then move, by 9.5 amu^½ Å in mass-weighted distance, and give 0.76 eV to phonons, so the emission peaks at 0.26 eV. Of that relaxation, 0.06 eV is the correction for the cell's size, mostly for the ions' polarisation beyond it. The motion and its forces are only those within the cell. By the forces that set off that motion, the phonons' mean energy is 22 meV, and so the Huang–Rhys factor is 35. That makes the band 0.30 eV wide at half its height in the cold, and 0.48 eV at 300 K. The two states' parabolas cross 0.02 eV up, which is the classical barrier to capture without light. Any error in HSE06's gap passes into these energies. This capture is at the level (0/−1), 1.02 eV above the valence-band top and 0.90 eV below the conduction-band bottom. That isn't among the levels above, since the state at a charge of 0 misses being stable by 0.34 eV where it comes nearest. In that state, with one unpaired electron and 48% of the atoms' spin on three Ga, one Zn and one O, it has 3 Ga at 2.07 to 2.13 Å and 1 Zn at 2.17 Å, where As had 3 Ga at 2.41 Å and 1 Zn at 2.43 Å. Stiff modes rule the phonons' mean energy, so the Huang–Rhys factor is a lower bound. By these energies so much of what the capture frees goes to phonons that it would hardly give light, so its peak and width are only for information. In our tests in GaN, this method's emission peaks were 0.15 to 0.9 eV too low.", "The size correction reaches 1.8 eV, so the energy at a charge of −3 is less sure. Only the nearest neighbours are listed, so longer bonds may be left out."], "on_the_method": {"known_error": "Twenty donors' levels were 0.15 eV from measured ones on average, but the seven deeper than 0.1 eV were 0.4 off and the worst 1.4; formation energies were 0.5 eV off for Schottky and Frenkel pairs, nearly all in halides, and a like calculation of neutral oxygen vacancies was 0.8 eV off."}}, "run_times": {"this_property": ["Our DFT code, r²SCAN single point (4 atoms, 108 k-points): 7 s on 4 vCPUs (Intel Xeon).", "Our DFT code, HSE06 single point with band energies (4 atoms, 196 k-points, bands at 1 k-point): 32 s on 16 vCPUs (AMD EPYC).", "Our DFT code, r²SCAN single point with band energies (4 atoms, 256 k-points, bands at 4 k-points): 6 s on 4 vCPUs (AMD EPYC).", "Our DFT code, r²SCAN DFPT Γ-point phonons, permittivity and Born charges with their ground state (4 atoms, 256 k-points, 864-point k-mesh for the density and further k-points of its own for the field's response): 91 s on 4 vCPUs (AMD EPYC).", "pydefect, finite-size charge corrections, 21 runs: 2 to 3 s each on 4 vCPUs (AMD EPYC), summing to 48 s.", "Its runs, timed or not, include those on the perfect crystal, and any on an element, but not those behind its hull of competing phases."]}}